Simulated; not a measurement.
{"formula": "SrCoGe2", "space_group": "R-3m", "property": "Bader charges", "method": {"name": "r²SCAN, with Bader's analysis of the density", "program": "our DFT code", "known_error": "In our tests on over 100 crystals, our DFT code's and VASP's mean charges of an element differed by 0.01 e in the median, and by about 0.3 e at most, in perchlorates, where our DFT code's match a calculation with all the electrons."}, "notes": ["A Bader charge is not an oxidation state: in a salt it's usually smaller, and in an alloy it also counts how the atoms share the space.", "Our own script averages the atoms' charges, and gives any maximum of the density on a bond between two like atoms of a non-metal or metalloid to those atoms.", "Electrons between the atoms, as in an electride, count as an atom's unless the density has a maximum there.", "The remaining notes are on the crystal's structure and ground state.", "r²SCAN puts the magnetic metals Cr, Fe and Co too low in energy beside many of their compounds, so one that has been made can seem unstable, most of all where that element is among its competing phases.", "r²SCAN can give a metal moments that are too large, or that the real one lacks, and can choose the wrong order."], "caution": "The crystal's structure or ground state is in some doubt; see the notes after the results.", "values": {"mean_charges_e": {"Sr": 1.33, "Co": -0.33, "Ge": -0.5}, "mean_basin_volumes_Å3": {"Sr": 19.5, "Co": 16.2, "Ge": 22.4}}, "structure": {"cell": {"a": 4.043, "c": 17.053}, "sites": [["Sr", "3a", 0, 0, 0], ["Co", "3b", 0, 0, 0.5], ["Ge", "6c", 0, 0, 0.2082]], "relaxed_in": "r²SCAN", "starting_structure": "a calculated one from the Alexandria database"}, "ground_state": {"method": "r²SCAN", "program": "our DFT code", "energy_above_hull_meV_per_atom": 86, "magnetic_order": "ferromagnetic"}, "notes_on_the_results": {"notes": ["The remaining notes are on the crystal's structure and ground state.", "Another structure of this formula, one built by analogy with a form of SrNiGe₂, in space group Cmcm, lies 23 meV per atom below the crystal."]}, "run_times": {"this_property": ["Our DFT code, r²SCAN single point with Bader charges (4 atoms, 3,200 k-points, spin-polarised): 49 s on 16 vCPUs (Intel Xeon)."]}}